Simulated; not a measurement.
{"formula": "SrLa2SnN4", "space_group": "Cmcm", "property": "refractive index and optical absorption", "method": {"name": "r²SCAN by independent particles, moved to HSE06's gap, without excitons, local fields, phonons or spin–orbit coupling", "program": "dft", "known_error": "In our tests on 54 crystals with direct gaps over 1.2 eV, it missed the refractive index measured below the gap by 3% on average, while Abbe numbers were about a quarter too high, and absorption near the edge was often only half the measured."}, "notes": ["r²SCAN misplaces the f levels of La, so the transitions from or to them are unreliable.", "The onsets share the error of HSE06's gap. In our tests on 150 semiconductors to which it gave 1 to 4 eV, HSE06 missed the measured gap by 0.3 eV on average, and was up to about 1 eV too narrow in ionic ones."], "caution": "Some of these results are doubtful; see the notes after them.", "values": {"refractive_index_at_long_wavelengths": 2.56, "electronic_permittivity": 6.53, "refractive_index_at_589_nm": 2.86, "refractive_index_at_589_nm_by_polarisation": {"along a": 2.92, "along b": 2.85, "along c": 2.79}, "birefringence_at_long_wavelengths": 0.087, "birefringence_at_589_nm": 0.128, "abbe_number": null, "onset_of_direct_absorption_at_1_per_μm_eV": 2.18, "onset_above_band_gap_eV": 0.64, "onset_of_direct_absorption_at_10_per_μm_eV": 2.72, "direct_absorption_at_589_nm_per_μm": 0.13, "efficiency_of_an_ideal_solar_cell_0.5_μm_thick_by_direct_absorption_percent": 12.5}, "structure": {"cell": {"a": 3.638, "b": 12.597, "c": 12.733}, "sites": [["Sr", "4c", 0, 0.1053, 0.25], ["La", "8f", 0, 0.3707, 0.0334], ["Sn", "4c", 0, 0.837, 0.25], ["N", "4a", 0, 0, 0], ["N", "4c", 0, 0.4331, 0.25], ["N", "8f", 0, 0.2617, 0.6224]], "relaxed_in": "r²SCAN", "starting_structure": "a calculated one from the Alexandria database"}, "ground_state": {"method": "r²SCAN", "program": "dft", "energy_above_hull_meV_per_atom": 73, "magnetic_order": "none"}, "notes_on_the_results": {"notes": ["Every transition is moved up by 0.60 eV, which makes the least direct gap 1.96 eV, as in HSE06. The band gap in HSE06 is 1.54 eV, and without phonons nothing is absorbed between the two.", "The transition across r²SCAN's least direct gap, at Γ, is weak: its Kane energy 2|p|²/m is 0.03 eV, as a mean over polarisations (0.00 along a, 0.00 along b and 0.08 along c). The first transition at that point whose mean Kane energy is 1 eV or more lies 0.28 eV higher.", "Some polarisation reaches 1 per μm at 2.13 eV, and at 2.27 eV all of them do, a spread of 0.14 eV. By axis, it is first reached at 2.13 eV along a, 2.27 eV along b and 2.20 eV along c.", "Up to 9 eV, the mean ε₂, smoothed by 0.1 eV, has a peak of 8.6 at 5.1 eV.", "Light of 589 nm lies above the direct gap, so the index there is the real part of a complex one, which we haven't tested and which can change fast with the wavelength. The mean index rises by 0.1866 from 656 to 486 nm, for an Abbe number of 10.0, which doesn't count, since the crystal absorbs at or near those wavelengths.", "Sunlight (AM1.5G) offers 27.8 mA/cm² above the band gap of 1.54 eV, of which a film 500 nm thick on a mirror, with no reflection at its front, absorbs 11.2 by direct transitions. With only the radiative loss of a perfect absorber with that gap, a film's efficiency would be 12.5%. With so indirect a gap a real film also absorbs with a phonon's help, as silicon does, and could be far more efficient.", "Spin–orbit coupling, which is left out, narrows the band gap by 0.05 eV, but hardly changes the least direct one.", "The remaining notes are on the crystal's structure and ground state.", "At its size, the gap in r²SCAN is typically 20 to 40% too narrow, by our tests, and can be under half the real one."]}, "run_times": {"this_property": ["HSE06 single point with band energies (16 atoms, 96 k-points, bands at 3 k-points): 43 s on 16 vCPUs (AMD EPYC).", "r²SCAN single point with independent-particle optics (16 atoms, 180 k-points, 182 bands, k·p interpolation between the k-points): 2.7 min on 4 vCPUs (AMD EPYC).", "r²SCAN single point with independent-particle optics (16 atoms, 180 k-points, 1 k-point for the optics, 81 empty bands): 52 s on 4 vCPUs (AMD EPYC).", "Together these used 26 vCPU-minutes."]}}